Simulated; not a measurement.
{"formula": "SrCuScSe3", "space_group": "P2_1/m", "property": "large polarons", "method": {"name": "r²SCAN, by Fröhlich's model and Feynman's solution of it, from the band masses, the Born charges and the vibrations at Γ", "program": "dft", "known_error": "In our tests on six simple semiconductors and halides, the electrons' coupling lay within 20% of the value that follows from measurements in five (listed by Devreese, arXiv:cond-mat/0004497) and was half of it in CuCl (whose measured phonon we took from memory), and holes, edges of d or f bands and compounds of Pb, Bi or Po weren't tested."}, "notes": ["Spin–orbit coupling is left out. Where an edge is made of the levels of Se, other than s levels, it can change that carrier's mass severalfold, and the other values change with the mass.", "Masses are in electron masses, at the polar phonons' energy from each band edge, and α is the Fröhlich coupling. The model leaves out short-range forces, which can trap a carrier whatever its α.", "Here k is in the reciprocal vectors of the cell that is given.", "The remaining notes are on the crystal's structure and ground state.", "r²SCAN puts Cu's and Ag's filled d levels too high, so such a compound's gap is typically 0.6 to 1.1 eV too narrow, and can close."], "caution": "Some of these results are doubtful; see the notes after them.", "structure": {"cell": {"a": 8.25, "b": 3.975, "c": 8.936, "beta": 105.5}, "sites": [["Sr", "2e", 0.1986, 0.25, 0.2465], ["Cu", "2e", 0.0796, 0.25, 0.5853], ["Sc", "2e", 0.676, 0.25, 0.1618], ["Se", "2e", 0.1067, 0.25, 0.8649], ["Se", "2e", 0.5533, 0.25, 0.8432], ["Se", "2e", 0.7656, 0.25, 0.4726]], "relaxed_in": "r²SCAN", "starting_structure": "a calculated one from the Open Quantum Materials Database"}, "values": {"electron_frohlich_coupling": null, "electron_polaron_binding_meV": null, "electron_polaron_mass_m_e": null, "hole_frohlich_coupling": 1.84, "hole_polaron_binding_meV": 52, "hole_polaron_mass_m_e": 1.4, "mean_longitudinal_polar_phonon_meV": 28}, "ground_state": {"method": "r²SCAN", "program": "dft", "energy_above_hull_meV_per_atom": 6, "magnetic_order": "none"}, "notes_on_the_results": {"notes": ["ε∞ is 7.28 and ε₀ is 15.9, and 1/ε∞ − 1/ε₀, as a mean over directions, is 0.0745. The longitudinal polar modes that screen most lie between 20 and 35 meV.", "Electrons, at the zone-boundary point k = (0, 0, 0.5): the conductivity mass is 0.59, and α uses ⟨√m⟩² = 0.76. Summed over the polar modes, α is 1.44, and with a mean phonon of 28 meV the length √(ħ/2mω) is 13.4 Å. The polaron is bound by 41.1 meV, and its mass is 0.86. With the band's anisotropy, the coupling adds to the polaron's mass, to first order, as α = 1.95 would in a round band. By direction and band, the masses run from about 0.33 to 21 or more, so one mass stands for them only roughly. The band is no ellipsoid, and by a rough estimate its warping could change the polaron's mass by over a fifth. None of these numbers for the electrons counts as a value, since in some directions their band turns back short of the energy at which its mass is fitted, so that the fitted masses jump from one direction to the next.", "Holes, at Γ: the conductivity mass is 0.83, and α uses ⟨√m⟩² = 1.2. Summed over the polar modes, α is 1.84, and with a mean phonon of 27 meV the length √(ħ/2mω) is 10.9 Å. The polaron is bound by 51.7 meV, and its mass is 1.4. With the band's anisotropy, the coupling adds to the polaron's mass, to first order, as α = 2.71 would in a round band. By direction and band, the masses run from about 0.30 to 8.3 or more, so one mass stands for them only roughly.", "Each band within 0.12 eV of an edge is calculated out to 0.4 Å⁻¹ from it, and interpolated smoothly between the calculated directions. The conductivity mass is from the carriers' mean squared speed in those bands, by Boltzmann's weights. Their kT is set to two fifths of the phonons' energy, so that a parabolic band's current would be carried at that energy.", "For the coupling and the range of masses, a band is taken as a parabola in each direction, which understates α and the polaron's mass where it flattens further out. Where it doesn't reach the phonons' energy, the parabola is fitted where it comes nearest to that, and is rough. In the coupling, a split-off band counts by its Boltzmann factor at 300 K, or is left out if it's over 0.04 eV away and flat in some direction. A polaron's mass is the conductivity mass times the factor that Feynman's whole solution gives for the ellipsoid that best fits its band.", "With so narrow a calculated gap, ε∞ and a light band's mass can be far off, and the polarons' values with them.", "The remaining notes are on the crystal's structure and ground state.", "The crystal lies 6 meV per atom above another structure of this formula, one from OQMD in space group Cmcm."]}, "run_times": {"this_property": ["r²SCAN DFPT Γ-point phonons, permittivity and Born charges with their ground state (12 atoms, 144 k-points, further k-points of its own for the field's response): 2.5 min on 16 vCPUs (AMD EPYC).", "r²SCAN single point with band energies, 2 runs (12 atoms, 80 k-points, bands at 105 k-points): 18 to 21 s each on 16 vCPUs (Intel Xeon).", "r²SCAN single point with band energies (12 atoms, 80 k-points, bands at 169 k-points): 58 s on 4 vCPUs (Intel Xeon).", "Together these used 55 vCPU-minutes."]}}